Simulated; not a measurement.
{"formula": "Nb4Ir5Sb5", "space_group": "I-4", "property": "Bader charges", "method": {"name": "r²SCAN, with Bader's analysis of the density", "program": "our DFT code", "known_error": "In our tests on over 100 crystals, our DFT code's and VASP's mean charges of an element differed by 0.01 e in the median, and by about 0.3 e at most, in perchlorates, where our DFT code's match a calculation with all the electrons."}, "notes": ["Sites are numbered by element in the order of the structure's list, and are given only where an element's atoms differ by 0.05 e or more.", "A Bader charge is not an oxidation state: in a salt it's usually smaller, and in an alloy it also counts how the atoms share the space.", "Our own script averages the atoms' charges, and gives any maximum of the density on a bond between two like atoms of a non-metal or metalloid to those atoms.", "The values leave out spin–orbit coupling."], "caution": "The crystal's structure or ground state is in some doubt; see the notes after the results.", "values": {"mean_charges_e": {"Nb": 1.44, "Ir": -1.4, "Sb": 0.25}, "charges_of_unlike_sites_e": {"Ir1": -1.55, "Ir2": -1.36, "Sb1": 0.14, "Sb2": 0.28}, "mean_basin_volumes_Å3": {"Nb": 14.5, "Ir": 24.0, "Sb": 23.4}}, "structure": {"cell": {"a": 9.739, "c": 6.22}, "sites": [["Nb", "8g", 0.0974, 0.1986, 0.2541], ["Ir", "2a", 0, 0, 0], ["Ir", "8g", 0.1084, 0.7144, 0.4763], ["Sb", "2c", 0, 0.5, 0.25], ["Sb", "8g", 0.0892, 0.2182, 0.7573]], "relaxed_in": "r²SCAN", "starting_structure": "a calculated one from the Open Quantum Materials Database"}, "ground_state": {"method": "r²SCAN", "program": "our DFT code", "energy_above_hull_meV_per_atom": 0, "magnetic_order": "none"}, "notes_on_the_results": {"notes": ["The remaining notes are on the crystal's structure and ground state.", "Without spin–orbit coupling, a narrow gap in r²SCAN of a compound of Sb, Te, Hg or Tl can be too wide as well as too narrow."]}, "run_times": {"this_property": ["Our DFT code, r²SCAN single point with Bader charges (14 atoms, 160 k-points): 50 s on 4 vCPUs (AMD EPYC)."]}}